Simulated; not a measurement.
{"formula": "Ba3GeCl2", "space_group": "Immm", "property": "relaxed structure and formation energy", "method": {"name": "r²SCAN+rVV10", "program": "dft"}, "notes": ["A learned potential took the relaxation's first steps, and DFT finished it. No distortion of lower symmetry was looked for, except any that an order of spins or orbitals brings, so the crystal may be unstable against one.", "The hull is built from a list of measured and predicted phases of these elements, in the same method. Most of those were relaxed by a learned potential and then loosely by DFT, which in a few left the potential's cell as it was.", "The states at the Fermi level are averaged over about 0.1 eV.", "A label such as Ba1 counts that element's sites, in the structure's order.", "The formation energy is relative to bcc Ba, diamond Ge and Cl₂ molecules."], "values": {"formation_energy_eV_per_atom": -1.825, "energy_above_hull_meV_per_atom": 21, "cohesive_energy_eV_per_atom": 4.05, "band_gap_eV": 0.0, "states_at_fermi_level_per_eV_per_atom": 0.16, "unenhanced_sommerfeld_coefficient_mJ_per_K2_per_mol_of_atoms": 0.37, "density_g_per_cm3": 4.33, "volume_Å3_per_atom": 35.47, "magnetic_order": "none", "dimensions_of_bonding": 3, "is_polar": false, "nearest_neighbours_Å": {"Ba–Ge": 3.24, "Ba–Cl": 3.26}, "neighbours": {"Ba1": "2 Ge at 3.26 Å and 4 Cl at 3.29 Å", "Ba2": "2 Ge at 3.24 Å and 4 Cl (2 at 3.26 and 2 at 3.38 Å)", "Ge": "6 Ba (4 at 3.24 and 2 at 3.26 Å) [octahedron, angles 85 to 95°]", "Cl": "6 Ba (2 at 3.26, 2 at 3.29 and 2 at 3.38 Å) [ClBa₆ octahedron]"}, "lowest_mixture_of_other_formulas": [{"formula": "BaCl2", "space_group": "Pnma", "share_of_atoms": 0.5, "formation_energy_eV_per_atom": -3.03, "structure_is_from": "the Materials Project"}, {"formula": "Ba2Ge", "space_group": "Pnma", "share_of_atoms": 0.5, "formation_energy_eV_per_atom": -0.662, "structure_is_from": "the Materials Project"}], "energy_above_that_mixture_meV_per_atom": 21}, "structure": {"cell": {"a": 4.78, "b": 6.523, "c": 13.652}, "sites": [["Ba", "2a", 0, 0, 0], ["Ba", "4i", 0, 0, 0.3402], ["Ge", "2d", 0.5, 0, 0.5], ["Cl", "4j", 0.5, 0, 0.1656]], "relaxed_in": "r²SCAN+rVV10", "before_relaxation": {"source": "a calculated one, made by putting other elements into a structure from the Materials Project or the Crystallography Open Database and relaxing it with the learned potential PET-OMat", "space_group": "Immm", "cell": {"a": 4.814, "b": 6.599, "c": 14.162}, "sites": [["Ba", "2a", 0, 0, 0], ["Ba", "4i", 0, 0, 0.3452], ["Ge", "2d", 0.5, 0, 0.5], ["Cl", "4j", 0.5, 0, 0.1653]]}}, "notes_on_the_results": {"notes": ["Through its 4 Cl, Ba1 shares edges with 4 Ba, and corners with 12 Ba (Ba–Cl–Ba 89 to 178°). Through its 4 Cl, Ba2 shares edges with 5 Ba, and corners with 10 Ba (Ba–Cl–Ba 89 to 178°). That count leaves out Ge.", "Another structure of this formula, one built by analogy with a form of Ba₃GeI₂, in space group Fddd, lies 12 meV per atom above the crystal.", "No lower state came from starting with parallel or opposed spins.", "It has no gap, as the valence and conduction bands overlap, by at least 0.21 eV."], "on_the_method": {"known_error": "On compounds with a large volume per atom in our tests, it missed measured formation enthalpies by 0.06 eV per atom and volumes by 1.7% on average. Its competing phases and elements may have used any of our builds. Put on one zero, their energies agreed within 0.13 meV per atom in nine of ten, but about one magnetic run in fifty ended in another state."}}, "run_times": {"relaxation_and_ground_state": ["The learned potential PET-MAD, first guess at the structure, which DFT may not use (6 atoms): 9 s on 4 vCPUs (AMD EPYC).", "r²SCAN+rVV10 single point, 11 runs: from 5 s (6 atoms, 240 k-points, light settings) to 59 s (12 atoms, 120 k-points, spin-polarised, light settings) on 4 vCPUs, summing to 2.8 min.", "r²SCAN+rVV10 relaxation, 2 runs (6 atoms): 19 s (200 k-points, 7 steps) and 29 s (432 k-points, 3 steps) on 4 vCPUs (Intel Xeon).", "r²SCAN+rVV10 single point with band energies, 4 runs (6 atoms, 240 k-points): from 10 s (bands at 13 k-points) to 31 s (bands at 597 k-points) on 4 vCPUs (Intel Xeon), summing to 71 s.", "Together these used 20 vCPU-minutes."]}}